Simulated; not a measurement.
{"formula": "CaH2P2O7", "space_group": "C2/c", "property": "point defect", "of": {"defect": "La on Ca's site"}, "method": {"name": "r²SCAN supercell at one k-point, searched from several starting structures in PBEsol, corrected for its size, and set against HSE06's band edges", "program": "VASP 6.6.1, with our DFT code for the band edges and the permittivity, and pydefect 0.10.1 for the correction"}, "notes": ["Charges from +1 to −3 were calculated, in a supercell of 96 atoms whose images lie 10.9 Å apart. There, at one mean-value k-point, away from Γ, VASP relaxed 20 defect structures with PBEsol, and then, with r²SCAN, the best at each charge that the defect held. A relaxation stops, often at its first step in the second functional, once it is predicted to gain under 4 meV more in the first or 8 meV in the second, and that gain is counted. One that runs out of steps may have up to 50 meV left. The size correction (after Kumagai and Oba) uses a static permittivity of 5.0 to 7.0 by axis.", "This La has its usual valence at a charge of +1, so at −1 and −3 the last electrons may be trapped on the host's atoms beside it. Only the nearest neighbours are listed, so longer bonds may be left out.", "The remaining notes are on the crystal's structure and ground state.", "The gap in r²SCAN is typically 20 to 30% too narrow, by our tests."], "caution": "Some of these results are doubtful; see the notes after them.", "values": {"stable_charges": null, "transition_levels": null, "formation_energy_with_fermi_level_at_valence_band_top_eV": null, "formation_energy_with_fermi_level_in_mid_gap_eV": null}, "structure": {"cell": {"a": 7.355, "b": 8.094, "c": 9.81, "beta": 100.97}, "sites": [["Ca", "4a", 0, 0, 0], ["H", "8f", 0.2138, 0.293, 0.1509], ["P", "8f", 0.1643, 0.3849, 0.6907], ["O", "4e", 0, 0.5252, 0.25], ["O", "8f", 0.0918, 0.24, 0.6049], ["O", "8f", 0.1949, 0.1728, 0.174], ["O", "8f", 0.2433, 0.0206, 0.8755]], "relaxed_in": "r²SCAN", "starting_structure": "a calculated one from the Materials Project"}, "ground_state": {"method": "r²SCAN", "program": "our DFT code", "energy_above_hull_meV_per_atom": 0, "magnetic_order": "none"}, "notes_on_the_results": {"notes": ["The band edges are HSE06's, by our DFT code, 7.7 eV apart. Aligned by the mean electrostatic potential, HSE06's valence-band top lies 0.83 eV below r²SCAN's, and its conduction-band bottom 0.35 eV above r²SCAN's, whose gap is 6.52 eV with the supercell's settings. Unless it is said below, a deep level stays put while those edges move, so its depth changes by that edge's shift.", "The defect's levels aren't settled, since at a charge of 0, −1 and −3 a run didn't finish or didn't settle.", "The study goes on without counting those runs of the defect, so none of the numbers below is settled. As the Fermi level rises through the gap, the defect's charge goes from +1 to −1, then −3. (+1/−1) lies 5.36 eV above the valence-band top and 2.34 eV below the conduction-band bottom. It takes more than one electron at once (negative U), and there the charge 0 lies 1.33 eV higher. (−1/−3) lies 6.08 eV above the valence-band top and 1.62 eV below the conduction-band bottom. It takes more than one electron at once (negative U), and there the charge −2 lies 1.46 eV higher. A missing state could only deepen the donor level.", "At a charge of +1, it has 6 O at 2.30 to 2.53 Å, where Ca had 6 O at 2.24 to 2.45 Å. At a charge of −1, it has 6 O at 2.33 to 2.64 Å and 1 P at 2.82 Å, where Ca had 6 O at 2.24 to 2.45 Å, and one H atom has moved 1.7 Å off its site. At a charge of −3, it has 6 O at 2.34 to 2.57 Å, where Ca had 6 O at 2.24 to 2.45 Å, and 2 H atoms have moved 1.6 Å off their sites.", "Formation energy, not settled: 1.31 eV with the Fermi level in mid-gap (−2.54 eV at the valence-band top and −2.77 eV at the conduction-band bottom), under the conditions of growth that favour the defect most, with chemical potentials, counted from the elements at 0 K, of −9.04 eV for La and −6.96 eV for Ca, in equilibrium with H₂ gas at 1000 K and 1 bar, solid H₃PO₄ from the Materials Project, solid LaPO₄ from the Materials Project and solid LaP₃O₉ from the Materials Project. Where the energy is below zero, the defect would form until it had moved the Fermi level.", "At a charge of 0, −1 and −3 at least one starting structure didn't settle, or rearranged the whole cell, and is left out. Where La has a partly filled d or f shell, its levels are less sure, since r²SCAN misplaces such a shell."], "on_the_method": {"known_error": "Twenty donors' levels were 0.15 eV from measured ones on average, but the seven deeper than 0.1 eV were 0.4 off and the worst 1.4; formation energies were 0.5 eV off for Schottky and Frenkel pairs, nearly all in halides, and a like calculation of neutral oxygen vacancies was 0.8 eV off."}}, "run_times": {"this_property": ["Our DFT code, r²SCAN single point (24 atoms, 30 k-points): 14 s on 4 vCPUs (AMD EPYC).", "Our DFT code, HSE06 single point with band energies (24 atoms, 18 k-points, bands at 1 k-point): 42 s on 16 vCPUs (AMD EPYC).", "Our DFT code, r²SCAN single point with band energies (24 atoms, 75 k-points, bands at 4 k-points): 4 s on 16 vCPUs (AMD EPYC).", "Our DFT code, r²SCAN DFPT Γ-point phonons, permittivity and Born charges with their ground state (24 atoms, 30 k-points, further k-points of its own for the field's response): 35 s on 16 vCPUs (AMD EPYC).", "pydefect, finite-size charge corrections, 21 runs: 2 to 4 s each on 4 vCPUs, summing to 48 s.", "Its runs, timed or not, include those on the perfect crystal, and any on an element, but not those behind its hull of competing phases."]}}